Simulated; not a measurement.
{"formula": "ZrH2Se", "space_group": "R3m", "property": "refractive index and optical absorption", "method": {"name": "r²SCAN by independent particles, moved to HSE06's gap, without excitons, local fields, phonons or spin–orbit coupling", "program": "dft", "known_error": "In our tests on 54 crystals with direct gaps over 1.2 eV, it missed the refractive index measured below the gap by 3% on average, while Abbe numbers were about a quarter too high, and absorption near the edge was often only half the measured."}, "values": {"refractive_index_at_long_wavelengths": 3.8, "electronic_permittivity": 14.4, "refractive_index_at_589_nm": 3.12, "refractive_index_at_589_nm_by_polarisation": {"across c": 2.87, "along c": 3.77}, "birefringence_at_long_wavelengths": 0.748, "birefringence_at_589_nm": 0.897, "abbe_number": null, "onset_of_direct_absorption_at_1_per_μm_eV": 1.1, "onset_above_band_gap_eV": 0.19, "onset_of_direct_absorption_at_10_per_μm_eV": 1.19, "direct_absorption_at_589_nm_per_μm": 25, "efficiency_of_an_ideal_solar_cell_0.5_μm_thick_by_direct_absorption_percent": 25.3}, "structure": {"cell": {"a": 3.512, "c": 13.891}, "sites": [["Zr", "3a", 0, 0, 0], ["H", "3a", 0, 0, 0.313], ["H", "3a", 0, 0, 0.6122], ["Se", "3a", 0, 0, 0.7969]], "relaxed_in": "r²SCAN", "starting_structure": "a calculated one from the Alexandria database"}, "ground_state": {"method": "r²SCAN", "program": "dft", "energy_above_hull_meV_per_atom": 0, "magnetic_order": "none"}, "notes_on_the_results": {"notes": ["Every transition is moved up by 0.30 eV, which makes the least direct gap 1.10 eV, as in HSE06. The band gap in HSE06 is 0.91 eV, and without phonons nothing is absorbed between the two.", "The transition across r²SCAN's least direct gap, at Γ, is allowed: its Kane energy 2|p|²/m is 9.41 eV, as a mean over polarisations (14 across c and 0.00 along c). That is summed over the 2 transitions within about 0.03 eV of the lowest.", "Some polarisation reaches 1 per μm at 1.10 eV, and at 1.46 eV all of them do, a spread of 0.36 eV. By axis, it is first reached at 1.10 eV across c and 1.46 eV along c.", "Up to 8 eV, the mean ε₂, smoothed by 0.1 eV, has peaks of 14 at 1.4 eV, 8.0 at 2.9 eV and 15 at 5.0 eV.", "Light of 589 nm lies above the direct gap, so the index there is the real part of a complex one, which we haven't tested and which can change fast with the wavelength. The mean index doesn't rise from 656 nm to 486, where it is 3.20 and 3.16, so it has no Abbe number.", "Sunlight (AM1.5G) offers 52.1 mA/cm² above the band gap of 0.91 eV, of which a film 500 nm thick on a mirror, with no reflection at its front, absorbs 44.2 by direct transitions. With only the radiative loss of a perfect absorber with that gap, a film's efficiency would be 25.3%.", "The onsets share the error of HSE06's gap. In our tests on 27 semiconductors to which it gave under 1 eV, HSE06 missed the measured gap by 0.2 eV on average.", "The remaining notes are on the crystal's structure and ground state.", "At its size, the gap in r²SCAN is typically 20 to 40% too narrow, by our tests, and can be under half the real one."]}, "run_times": {"this_property": ["HSE06 single point with band energies (4 atoms, 320 k-points, bands at 3 k-points): 12 s on 16 vCPUs (Intel Xeon).", "r²SCAN single point with independent-particle optics (4 atoms, 700 k-points, 175-point k-mesh for the optics, 32 bands, k·p interpolation between the k-points): 12 s on 4 vCPUs (AMD EPYC).", "r²SCAN single point with independent-particle optics (4 atoms, 700 k-points, 1 k-point for the optics, 11 empty bands): 5 s on 4 vCPUs (AMD EPYC).", "Together these used 4.3 vCPU-minutes."]}}